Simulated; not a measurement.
{"formula": "YMgCo2Ni2", "space_group": "Imm2", "property": "magnetocrystalline anisotropy and orbital moments", "method": {"name": "r²SCAN with spin–orbit coupling, in the projected form, by second variation, summed by tetrahedra, without the spins' canting", "program": "dft", "known_error": "On 20 ferromagnetic metals in our tests, given their measured structures and orders, it had the measured easy direction for 16 and the anisotropy constant within a factor of two for 10, but another order can reverse its sign. r²SCAN has no unique form for spins that can tilt. On 60 random magnets with small cells, in the DFT code but with smearing, older PAW data and coarser k-meshes, the spin–orbit part in its multicollinear form, which we trust less, differed from the projected form's by a median of 21%, and had the other sign for 6."}, "notes": ["The anisotropy field is 2K/M, the magnetic hardness is √(K/μ₀M²), and the bound on the energy product is for a coercivity as large as that field.", "The anisotropy is for 0 K, and includes the dipolar energy. We haven't tested the orbital moments against measurements.", "The remaining notes are on the crystal's structure and ground state.", "r²SCAN puts the magnetic metals Cr, Fe and Co too low in energy beside many of their compounds, so one that has been made can seem unstable, most of all where that element is among its competing phases.", "r²SCAN can give a metal moments that are too large, or that the real one lacks, and can choose the wrong order."], "values": {"anisotropy_constant_MJ_per_m3": 0.41, "anisotropy_energy_meV_per_magnetic_atom": 0.11, "easy_axis": "a", "hard_axis": "c", "direction_is_clear_of_the_k_point_error": true, "anisotropy_field_T": 2.2, "magnetic_hardness_parameter": 1.55, "bound_on_the_energy_product_kJ_per_m3": 42, "spin_magnetisation_T": 0.46, "orbital_moments_μB": {"spins along a": {"Y": -0.013, "Co": 0.086, "Ni": 0.038}, "spins along b": {"Y": -0.005, "Co": 0.072, "Ni": 0.033}}}, "structure": {"cell": {"a": 4.853, "b": 5.053, "c": 7.007}, "sites": [["Y", "2a", 0, 0, 0], ["Mg", "2b", 0, 0.5, 0.2438], ["Co", "4c", 0.2527, 0, 0.3727], ["Ni", "4d", 0, 0.2475, 0.6229]], "relaxed_in": "r²SCAN", "starting_structure": "a calculated one from the Materials Project"}, "ground_state": {"method": "r²SCAN", "program": "dft", "energy_above_hull_meV_per_atom": 29, "magnetic_order": "ferromagnetic"}, "notes_on_the_results": {"notes": ["Spin–orbit coupling is added to the collinear state by second variation. In r²SCAN the spin moments within atomic spheres are Y −0.15, Mg −0.05, Co 1.63, Ni 0.44 μB. The magnetic atoms are taken to be those of Co.", "The easiest direction is a. Spins along b cost 0.109 meV per magnetic atom more, and along c, the hardest, 0.120. The barrier between the first two is K = 0.41 MJ/m³, to within about 0.04 from the k-points and how they are summed.", "In meV per magnetic atom, the energy along b less that along a is made of +0.086 from spin–orbit coupling in second variation with smearing, −0.001 from removing the smearing and +0.024 from the dipolar fields between the atoms (without a sample's shape). Half the change in each element's spin–orbit energy is Y −0.006, Mg +0.000, Co +0.173, Ni −0.080. That splits what two elements cause together equally between them, and would add up to the first part if second order were exact.", "Orbital moments are means over a site's atoms, projected on orthogonalised (Löwdin) atomic orbitals, in second variation, and positive where parallel to the atom's spin.", "The dipolar part is summed over the spin density of the run without spin–orbit coupling. It leaves out each atom's field on itself, taking an atom to be all the points that lie nearest to it.", "In its projected form, r²SCAN sees the spin density only along the direction that is being tested, so a tilt of the spins away from that direction has no exchange field. Symmetry lets the spins cant when they lie along some of these directions. The projected form leaves out the energy of that canting, which can exceed the whole anisotropy, and reverse its sign.", "The finest k-mesh has 13,824 points. The directions' energies are summed on it by tetrahedra, which have no smearing but converge more slowly with the k-mesh. The density, the spin and orbital moments and the elements' shares have a Gaussian smearing of 0.1 eV. The PAW data and the cutoff, of 561 eV, are the defaults of the DFT code."]}, "run_times": {"this_property": ["r²SCAN single point (6 atoms, 8×8×8 k-mesh, spin-polarised): 32 s on 4 vCPUs (Intel Xeon).", "NumPy and SciPy, dipolar sum over the spin density: 2 s on 4 vCPUs (Intel Xeon).", "r²SCAN single point with force-theorem magnetic anisotropy, continued from the converged state, 2 runs (6 atoms, 8×8×8 k-mesh, spin-polarised): 3.5 min (16×16×16 k-mesh for the non-self-consistent bands) and 7.6 min (24×24×24 k-mesh for the non-self-consistent bands) on 4 vCPUs (Intel Xeon).", "Together these used 47 vCPU-minutes."]}}